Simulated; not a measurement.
{"formula": "PtTe", "space_group": "R-3m", "property": "electron–phonon coupling and superconductivity", "method": {"name": "Harmonic phonons and their coupling to the electrons by linear response in r²SCAN, without spin–orbit coupling, and then the isotropic Eliashberg equations, with an assumed μ* of 0.13, the conventional value (arXiv:cond-mat/9604124), which we take at the phonons' root mean square energy", "program": "dft", "known_error": "In our tests on 39 superconductors it gave 0.3 to 5.5 times the measured transition temperature, and typically 1.3 times, on 20 its λ was typically 1.5 times the value inferred from experiment, and a few metals that hardly superconduct, or don't, got transitions of up to 12 K."}, "notes": ["The mesh of phonons stands for a supercell 11 Å wide. The electrons' smearing of 0.4 eV, with which the phonons were calculated, can hide a weak charge-density wave. For the sums over the Fermi surface, the phonons and their coupling were interpolated onto a much denser mesh.", "Spin–orbit coupling is left out, which may matter with Pt.", "A transition temperature of zero means that none was found down to 0.1 K.", "Our own script gets the gap at 0 K, which is Δ and not 2Δ, from the isotropic transition by Mitrović's fit, the coherence length from that gap, and the penetration depth from λ and the plasma energy, as means over directions for a crystal without defects."], "caution": "Some of these results are doubtful; see the notes after them.", "values": {"electron_phonon_coupling_lambda": 0.42, "lambda_by_the_element_that_moves": {"Pt": 0.23, "Te": 0.19}, "three_lowest_branches_share_of_lambda_percent": 56, "most_strongly_coupled_share_of_the_zone_that_gives_half_of_lambda_percent": 42, "superconducting_temperature_K": 0.22, "superconducting_temperature_at_other_mu_star_K": {"0.10": 0.49, "0.16": 0}, "superconducting_temperature_anisotropic_K": 0.24, "superconducting_temperature_by_mcmillans_formula_K": 0.27, "superconducting_temperature_by_allen_and_dynes_formula_K": 0.27, "superconducting_gap_meV": 0.034, "london_penetration_depth_nm": 40, "coherence_length_nm": 3600, "sommerfeld_coefficient_with_phonon_enhancement_mJ_per_K2_per_mol_of_formula_units": 3.0, "states_of_both_spins_at_fermi_level_per_eV_per_atom": 0.45, "plasma_energy_eV": 5.9, "root_mean_square_fermi_speed_1e6_m_per_s": 0.83, "coupling_weighted_logarithmic_mean_phonon_energy_meV": 9.3, "coupling_weighted_root_mean_square_phonon_energy_meV": 12, "lambda_times_mean_square_phonon_energy_meV2": 64, "phonon_energy_below_which_half_of_lambda_lies_meV": 9.0, "highest_phonon_energy_meV": 22}, "measured": ["The measured superconducting critical temperature is 0.57 K, by resistivity, susceptibility and heat capacity, on single crystals (McGuire et al., arXiv:2203.06655, 2022).", "The measured Sommerfeld coefficient is 3 mJ/K² per mole of formula units, from 0.63 to 2.3 K, from the heat capacity, on a single crystal (McGuire et al., arXiv:2203.06655, 2022).", "A measured coefficient includes the enhancement of the electrons' mass by phonons and by spin fluctuations.", "Measured: Sommerfeld coefficient 1.5 mJ/(K² mol of atoms) (from 0.63 to 2.3 K, from the heat capacity, on a single crystal)."], "structure": {"cell": {"a": 3.964, "c": 20.212}, "sites": [["Pt", "6c", 0, 0, 0.1301], ["Te", "6c", 0, 0, 0.4024]], "relaxed_in": "r²SCAN+rVV10", "starting_structure": "a measured one from the Crystallography Open Database"}, "ground_state": {"method": "r²SCAN+rVV10", "program": "dft", "energy_above_hull_meV_per_atom": 0, "magnetic_order": "none"}, "notes_on_the_results": {"notes": ["The values aren't for the structure given, but for the one to which it relaxes again in r²SCAN without dispersion forces, where its volume is 3.1% larger.", "The anisotropic transition temperature is from equations that let the gap vary over the Fermi surface, and follow the density of states away from the Fermi level. At a quarter of that temperature, the middle 90% of the states at the Fermi level have gaps of 0.029 to 0.042 meV, a spread of 36% of their mean. With a transition under 1 K, that spread is unsure, and isn't among the values.", "With an eighth of the points on the mesh for the Fermi surface, λ comes out within 1%, and the transition within 0.1 K. The full mesh's density of states is within 3% of the converged one. The phonons' own mesh wasn't refined. At q = (0, 0, 1.5) and q = (0.5, 0, 0.5) in the reciprocal axes of the cell that is given, where a distortion would double the primitive cell, the phonons are merely interpolated, so an instability there could be missed.", "The remaining notes are on the crystal's structure and ground state.", "Learned potentials relaxed some other structures of this formula and put them higher, and DFT didn't calculate them, so one may still be lower."]}, "run_times": {"this_property": ["r²SCAN single point (4 atoms, 108 k-points): 4 s on 4 vCPUs (AMD EPYC).", "r²SCAN relaxation (4 atoms, 500 k-points, 5 steps): 9 s on 4 vCPUs (AMD EPYC).", "r²SCAN relaxation (4 atoms, 2,704 k-points, 4 steps): 11 s on 16 vCPUs (AMD EPYC).", "r²SCAN DFPT electron–phonon coupling with its ground state, Boltzmann resistivity and Eliashberg equations (4 atoms, 432 k-points, 16-point q-mesh, 8,192-point fine k- and q-mesh): 19 min on 16 vCPUs (AMD EPYC).", "Together these used 5.2 vCPU-hours."]}}